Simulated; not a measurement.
{"formula": "Li2B4O7", "space_group": "I4_1cd", "property": "relaxed structure and ground state", "method": {"name": "vdW-DF-cx", "program": "VASP 6.6.1", "in_general": "The crystal is relaxed with density functional theory in VASP, a plane-wave PAW code, using vdW-DF-cx, a nonlocal van der Waals functional, with spin. DFT starts from a learned potential's guess (PET-MAD or PET-OMat) where that lies near the starting structure, and from the starting structure too where the guess goes far. A few collinear magnetic orders are tried wherever a moment survives, and the relaxation keeps the starting symmetry unless such an order lowers it. All this is at 0 K, for perfectly ordered crystals, without zero-point energy, spin–orbit coupling or a Hubbard U. VASP gives the energies, forces and stresses, and our own optimiser moves the atoms and the cell, with the stress corrected for the finite cutoff."}, "values": {"volume_Å3_per_atom": 8.9, "density_g_per_cm3": 2.43, "formation_energy_eV_per_atom": -2.489, "band_gap_eV": 6.18, "least_direct_gap_eV": 6.24, "magnetic_order": "none"}, "structure": {"cell": {"a": 9.478, "c": 10.3}, "sites": [["Li", "16b", 0.1473, 0.1639, 0], ["B", "16b", 0.0552, 0.112, 0.7316], ["B", "16b", 0.0889, 0.3321, 0.6008], ["O", "8a", 0, 0, 0.1487], ["O", "16b", 0.055, 0.3423, 0.0809], ["O", "16b", 0.0648, 0.1793, 0.3066], ["O", "16b", 0.1412, 0.2177, 0.665]], "relaxed_in": "vdW-DF-cx", "starting_structure": "a measured one from the Crystallography Open Database", "before_relaxation": {"space_group": "I4_1cd", "cell": {"a": 9.479, "c": 10.29}, "sites": [["Li", "16b", 0.1497, 0.1651, 0], ["B", "16b", 0.0537, 0.1125, 0.7316], ["B", "16b", 0.0861, 0.3319, 0.5999], ["O", "8a", 0, 0, 0.1492], ["O", "16b", 0.0568, 0.3438, 0.0803], ["O", "16b", 0.0671, 0.1776, 0.3054], ["O", "16b", 0.1372, 0.2183, 0.6645]]}}, "measured": ["Measured at an unlisted temperature: a = 9.479 Å and c = 10.290 Å (Muradyan et al., Kristallografiya 34, 1400, 1989; COD 1511473). The relaxed volume is 0.1% larger. In the measured cell, the relaxed fractional coordinates put every atom within 0.04 Å of its measured place."], "notes_on_the_results": {"notes": ["Relaxed Li₂B₄O₇: space group I4_1cd, 52 atoms in the primitive cell, 8.90 Å³ per atom, 2.43 g/cm³", "Neighbours: Li has 7 O (4 at 1.98 to 2.15 and 3 at 2.59 to 2.86 Å) [3 more O at 3.26 to 3.28 Å]. B1 has 4 O (2 at 1.46, 1 at 1.51 and 1 at 1.52 Å). B2 has 3 O (1 at 1.36 and 2 at 1.38 Å). O1 has 2 B at 1.46 Å (108° apart) and 2 Li at 2.59 Å. O2 has 2 B at 1.38 and 1.51 Å (120° apart) and 2 Li at 2.03 and 2.08 Å. O3 has 2 B at 1.38 and 1.52 Å (116° apart) and 2 Li at 1.98 and 2.83 Å. O4 has 2 B at 1.36 and 1.46 Å (125° apart) and 1 Li at 2.15 Å. The shortest Li–B distance is 2.69 Å and Li–Li 3.14 Å.", "Formation energy: −2.489 eV per atom, from bcc Li (space group Im-3m), α-rhombohedral B (space group R-3m) and O₂ molecules.", "Magnetism: no moments survive from a start with parallel spins.", "Band gap (vdW-DF-cx): 6.18 eV, indirect, from the zone-boundary point k = (0, 0, 1) to Γ. The least direct gap is 6.24 eV, at Γ. Here k is in the reciprocal axes of the conventional cell."]}, "run_times": {"this_calculation": ["The learned potential PET-MAD, first guess at the structure, which DFT may not use (52 atoms): 11 s on 4 vCPUs (Intel Xeon).", "VASP, vdW-DF-cx single point, 2 runs (52 atoms): 62 s (16 k-points, spin-polarised, light settings) and 3.4 min (75 k-points) on 32 vCPUs (AMD EPYC).", "The learned potential PET-OMat, finite-difference Hessian to precondition DFT's relaxation (52 atoms): 20 s on 4 vCPUs (AMD EPYC).", "VASP, vdW-DF-cx relaxation (52 atoms, 16 k-points, 4 steps): 4.5 min on 32 vCPUs (Intel Xeon).", "VASP, vdW-DF-cx single point with band energies (52 atoms, 3×3×3 k-mesh, bands at 49 k-points): 7.3 min on 32 vCPUs (AMD EPYC).", "Together these used 8.7 vCPU-hours."]}}